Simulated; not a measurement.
{"formula": "KNpTaO6", "space_group": "Imma", "property": "effective masses", "method": {"name": "r²SCAN without spin–orbit coupling or phonons, as the bare bands' conductivity masses, averaged over each edge's carriers at 300 K", "program": "The DFT code and BoltzTraP2 26.3.1"}, "notes": ["A carrier's mass is the harmonic mean over directions.", "The distance to the next band is the least at one k-point, among the states within 0.1 eV of the edge.", "The moments are held in their order, which a real crystal may have lost at 300 K. Another order, even of nearly the same energy, can halve or double a heavy mass.", "Values are capped at 50 mₑ. A heavier mass is only rough, and the interpolation's noise can make it far too light.", "In reality an actinide's 5f bands are much changed by spin–orbit coupling and by correlation, which are left out, so the figures for any edge that is made of them are only a rough guide.", "The remaining notes are on the crystal's structure and ground state.", "A partly filled 5f shell has several states in r²SCAN, and a calculation can end in one that is up to 0.1 eV per atom above the lowest, with another gap and another ranking of the magnetic orders.", "The ground state's moments on neptunium are the spins alone, without the orbital moments that spin–orbit coupling brings. The real moments on neptunium, and their order, may be quite different, or they may vanish.", "r²SCAN puts the filled 5f levels of neptunium too high and the empty ones too low, so the real gap may be much wider than r²SCAN's, as it was by 1.5 to 2 eV in our tests of three dioxides.", "With spin–orbit coupling a gap in r²SCAN is usually too narrow, so it needn't be nearer the real one than the gap without.", "r²SCAN can choose the wrong magnetic order, or give one to a crystal that really has none."], "caution": "Some of these results are doubtful; see the notes after them.", "structure": {"cell": {"a": 7.403, "b": 7.774, "c": 10.662}, "sites": [["K", "4e", 0, 0.25, 0.5778], ["Np", "4a", 0, 0, 0], ["Ta", "4c", 0.25, 0.25, 0.25], ["O", "4e", 0, 0.25, 0.3075], ["O", "4e", 0, 0.25, 0.9273], ["O", "16j", 0.1975, 0.0679, 0.1239]], "relaxed_in": "r²SCAN", "starting_structure": "a calculated one from the Alexandria database"}, "values": {"electron_mass_mₑ": 3.7, "electron_masses_by_direction_mₑ": {"along b": 2.0, "along c": 5.0, "along a": 9.1}, "electron_density_of_states_mass_mₑ": 3.9, "effective_density_of_conduction_states_at_300_K_per_cm3": 1.9e+20, "distance_to_the_next_conduction_band_of_its_spin_eV": 0.0, "hole_mass_mₑ": "over 50", "hole_masses_by_direction_mₑ": {"along b": "over 50", "along a": "over 50", "along c": "over 50"}, "hole_density_of_states_mass_mₑ": 39, "effective_density_of_valence_states_at_300_K_per_cm3": 6.1e+21, "distance_to_the_next_valence_band_of_its_spin_eV": 0.0}, "ground_state": {"method": "r²SCAN", "program": "dft", "energy_above_hull_meV_per_atom": 61, "magnetic_order": "antiferromagnetic"}, "notes_on_the_results": {"notes": ["Holes: 3300 mₑ along b, 19000 along a and 87000 along c, with a harmonic mean of 8100. Their density-of-states mass, with all bands and valleys, is 38.8 mₑ. Two bands of one spin meet at the edge, to within 5 meV.", "The gap of these bands, 1.92 eV, is well under HSE06's, 3.45, so their edges may be other states than the real ones, or have other shapes.", "The magnetic cell is twice as large as the crystal's primitive cell. That folds the bands, so the next band can be the same one, brought from another wavevector.", "The remaining notes are on the crystal's structure and ground state.", "The ground state's band edges weren't searched for again with spin–orbit coupling, so its gap with that may be too wide."], "on_the_method": {"known_error": "We have no test on magnets or on bands as narrow as its electrons' and holes', whose masses depend strongly on the functional, and whose real carriers often hop as small polarons."}}, "run_times": {"this_property": ["r²SCAN single point with band energies, 8 runs (36 atoms, 64 k-points, spin-polarised): from 74 s (bands at 1 k-point) to 5.3 min (bands at 160 k-points) on 16 vCPUs (Intel Xeon), summing to 22 min.", "BoltzTraP2, band interpolation and Boltzmann transport (36 atoms, 32 bands, 226 irreducible k-points): 5 s on 4 vCPUs (AMD EPYC).", "Together these used 5.9 vCPU-hours."]}}